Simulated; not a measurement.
{"formula": "CrGe", "space_group": "P2_13", "property": "lattice thermal conductivity", "of": {"temperature_K": 600}, "method": {"name": "the phonons' Boltzmann equation with three-phonon, four-phonon and isotope scattering but none by electrons or spins, and wave-like tunnelling between branches, on forces from r²SCAN", "program": "The DFT code, phono3py 4.13 and FourPhonon 1.3, with our own scripts for the force constants", "known_error": "In our test on six metals, against the lattice's part in published calculations that have the electrons' scattering, three came within 15% and three were about 2 to 4 times too high, and four carbides and nitrides that we checked for their high values were 4 to 9 times too high."}, "notes": ["The conductivity is a mean over directions, for the perfect lattice as it is at 0 K, whether or not that survives to this temperature.", "The force constants were fitted to the forces in 104 randomly displaced supercells, without the long-range forces of Born charges, which need a gap.", "In r²SCAN the crystal has no gap, or one of under 0.1 eV. Heat that electrons carry, which is most of a good metal's, is left out, and so is their scattering of phonons. In our test, InAs, InSb and black phosphorus, whose calculated gaps are under 0.1 eV, came within 13% of their measured conductivities. Cu, TiC and θ-TaN came within 15% of the lattice's part in published calculations that have that scattering, but W was 4 times as high. Al was about 2 to 3.5 times as high as published even without it. TiN, HfN, TaC and NbC, which were checked for their high values, were 4 to 9 times as high as published lattice parts.", "The strongest bonds set the cubic forces' share, which says little of a loosely held atom.", "The carriers' medians are weighted by the heat that each mode carries, and that of the free path needn't be the product of the other two. These medians follow whichever modes still carry the heat, so more scattering can raise them.", "Branches are counted from the lowest at each wavevector.", "The phonons' mesh has 1,331 wavevectors, and a listed mode's share of the heat is that of all its equivalent wavevectors together. The modes nearest Γ also stand for the longer waves that the mesh misses, so their shares, and those of the lowest frequencies, depend on the mesh.", "Tunnelling between branches is in the conductivity, and is left out of the shares of the heat and of the medians. Tunnelling isn't calculated again for any figure in grains, with one isotope or without four-phonon scattering.", "The grains' walls are taken to scatter every phonon.", "The heat capacity and the diffusivity too are the vibrations' alone.", "The supercells' electrons are smeared by 0.2 eV, which weakens any anomaly that comes from the Fermi surface.", "Wavevectors q are in the reciprocal axes of the conventional cell.", "The remaining notes are on the crystal's structure and ground state.", "r²SCAN puts the magnetic metals Cr, Fe and Co too low in energy beside many of their compounds, so one that has been made can seem unstable, most of all where that element is among its competing phases.", "A non-collinear magnetic order, of which none was calculated, may be lower.", "r²SCAN can give a metal moments that are too large, or that the real one lacks, and can choose the wrong order.", "r²SCAN's large moments on Cr made several metals' volumes over 5% too large in our tests."], "caution": "Some of these results are doubtful; see the notes after them.", "values": {"conductivity_W_per_m_K": 1.9, "isotopically_pure_conductivity_W_per_m_K": 2.0, "conductivity_in_100_nm_grains_W_per_m_K": 1.6, "lattice_thermal_diffusivity_mm2_per_s": 0.7, "isochoric_heat_capacity_MJ_per_m3_K": 2.78, "heat_carriers": {"median_free_path_nm": 17, "median_speed_km_per_s": 2.8, "median_lifetime_ps": 5.4, "percent_of_heat_capacity_that_carries_half_the_heat": 0.61}, "frequency_below_which_heat_is_carried_cm-1": {"50%": 52, "90%": 125}, "percent_of_heat_by_frequency_cm-1": {"0 to 20": 4, "20 to 40": 28, "40 to 60": 28, "60 to 80": 18, "80 to 100": 8, "100 to 120": 4, "120 to 140": 3, "140 to 160": 3, "over 160": 5}, "percent_of_heat_by_branch": {"1": 30, "2": 27, "3": 29, "4": 2, "5": 0, "6": 1, "7 to 24": 12}, "modes_that_carry_the_most_heat": [{"branch": 3, "at": "q = (1/11, 1/11, 0)", "equivalent_wavevectors": 12, "frequency_cm-1": 43, "speed_km_per_s": 4.7, "lifetime_ps": 11, "percent_of_heat": 7.2}, {"branch": 3, "at": "q = (1/11, 0, 0)", "equivalent_wavevectors": 6, "frequency_cm-1": 30, "speed_km_per_s": 4.8, "lifetime_ps": 16, "percent_of_heat": 6.4}, {"branch": 1, "at": "q = (1/11, 1/11, 0)", "equivalent_wavevectors": 12, "frequency_cm-1": 23, "speed_km_per_s": 3.2, "lifetime_ps": 16, "percent_of_heat": 4.8}, {"branch": 2, "at": "q = (1/11, 0, 0)", "equivalent_wavevectors": 6, "frequency_cm-1": 22, "speed_km_per_s": 3.0, "lifetime_ps": 32, "percent_of_heat": 4.7}, {"branch": 1, "at": "q = (1/11, 0, 0)", "equivalent_wavevectors": 6, "frequency_cm-1": 14, "speed_km_per_s": 3.2, "lifetime_ps": 21, "percent_of_heat": 3.7}, {"branch": 3, "at": "q = (1/11, 1/11, 1/11)", "equivalent_wavevectors": 8, "frequency_cm-1": 52, "speed_km_per_s": 4.6, "lifetime_ps": 9.1, "percent_of_heat": 3.3}, {"branch": 2, "at": "q = (1/11, 1/11, 0)", "equivalent_wavevectors": 12, "frequency_cm-1": 29, "speed_km_per_s": 2.7, "lifetime_ps": 14, "percent_of_heat": 3.1}, {"branch": 3, "at": "q = (2/11, 1/11, 1/11)", "equivalent_wavevectors": 24, "frequency_cm-1": 71, "speed_km_per_s": 4.0, "lifetime_ps": 4.0, "percent_of_heat": 2.9}], "heat_capacity_weighted_anharmonic_linewidth_percent_of_frequency": 4.3, "cubic_forces_at_classical_thermal_displacements_percent_of_harmonic": 29, "four_phonon_percent_of_heat_carrying_phonons_scattering": 12, "tunnelling_percent_of_conductivity": 12}, "structure": {"cell": {"a": 4.895}, "sites": [["Cr", "4a", 0.1128, 0.1128, 0.1128], ["Ge", "4a", 0.4039, 0.4039, 0.4039]], "relaxed_in": "r²SCAN", "starting_structure": "a calculated one from the Materials Project"}, "ground_state": {"method": "r²SCAN", "program": "dft", "energy_above_hull_meV_per_atom": 69, "magnetic_order": "antiferromagnetic"}, "notes_on_the_results": {"notes": ["The forces are those of the antiferromagnetic state that was calculated, at 0 K. Its spins then have less symmetry than the crystal, so the fit averages the force constants over their domains, and misses the harmonic forces by 11.7%. Heat that the spins carry is left out, and so is their scattering of phonons. That scattering would lower the lattice's part, above all where the spins are disordered.", "The conductivity would be 13% higher without four-phonon scattering, and unchanged in the relaxation-time approximation.", "Our own correction for the longest sound waves, which phono3py's mesh samples poorly, gives 12% of the conductivity.", "At 600 K its phonons are strongly damped. Heat then also shifts their frequencies, which is left out, and can change the value by a third or more.", "A separate calculation of its harmonic spectrum, by frozen waves, found no imaginary mode at its own wavevectors.", "The remaining notes are on the crystal's structure and ground state.", "In its magnetic order, a distortion strains the crystal by up to 0.4% and shifts atoms by up to 0.07 Å, which is averaged out in the structure that is given."]}, "run_times": {"this_property": ["Drawing of randomly displaced supercells: 1 s on 4 vCPUs (Intel Xeon).", "r²SCAN single point, 112 runs (spin-polarised): from 19 s (24 atoms, 48 k-points) to 2.4 min (40 atoms, 40 k-points) on 16 vCPUs, summing to 94 min.", "phono3py and FourPhonon, phonon Boltzmann transport with three-phonon scattering and randomly sampled four-phonon processes, after a fit of force constants to given forces (8 atoms, 1,331 three-phonon q-points): 2.0 min on 16 vCPUs (Intel Xeon).", "Together these used 26 vCPU-hours."]}}